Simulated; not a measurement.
{"formula": "TiCu6Be6", "space_group": "Immm", "property": "plasma frequency and Fermi velocity", "method": {"name": "r²SCAN", "program": "The DFT code and BoltzTraP2 26.3.1", "known_error": "In our tests on 28 metals, its plasma frequencies missed the measured ones by 13% in the median and were mostly too high, most of all in the magnets Fe and FeSn, at 1.7 and 2.6 times the measured."}, "notes": ["BoltzTraP2 interpolated the bands from 2178 irreducible k-points. The sums over the Fermi surface are at 300 K, without spin–orbit coupling. The plasma frequency is Drude's, unscreened. All electrons are taken to have one mean free path λ, which isn't calculated. Correlations that make electrons heavier are left out."], "structure": {"cell": {"a": 4.348, "b": 7.758, "c": 7.794}, "sites": [["Ti", "2a", 0, 0, 0], ["Cu", "4g", 0, 0.3466, 0], ["Cu", "4h", 0, 0.3099, 0.5], ["Cu", "4i", 0, 0, 0.3469], ["Be", "4j", 0.5, 0, 0.2304], ["Be", "8k", 0.25, 0.25, 0.25]], "relaxed_in": "r²SCAN", "starting_structure": "a calculated one from the Alexandria database"}, "values": {"plasma_frequency_eV": 3.92, "rms_fermi_velocity_1e5_m_per_s": 3.52, "resistivity_times_mean_free_path_1e-16_ohm_m2": 12.9, "lowest_plasma_frequency_eV": 3.78, "highest_plasma_frequency_eV": 4.07, "resistivity_times_mean_free_path_along_best_axis_1e-16_ohm_m2": 12.7, "resistivity_times_mean_free_path_along_worst_axis_1e-16_ohm_m2": 13.0}, "ground_state": {"method": "r²SCAN", "program": "dft", "energy_above_hull_meV_per_atom": 11, "magnetic_order": "none"}, "notes_on_the_results": {"notes": ["The plasma frequency is 4.07 eV along c, 3.90 along b and 3.78 along a, with a root mean square of 3.92. On their own k-mesh, these sums have 0.48 states per eV and atom at the Fermi level.", "The resistivity times λ is 12.7 × 10⁻¹⁶ Ω m² along c, 13.0 along b and 13.0 along a, with a harmonic mean of 12.9."]}, "run_times": {"this_property": ["r²SCAN single point with band energies, 9 runs (13 atoms, 375 k-points): from 11 s (bands at 98 k-points) to 27 s (bands at 726 k-points) on 16 vCPUs (Intel Xeon), summing to 2.6 min.", "BoltzTraP2, band interpolation and Boltzmann transport, 4 runs (13 atoms, 7 bands): from 6 s (98 irreducible k-points) to 33 s (2,178 irreducible k-points) on 4 vCPUs (AMD EPYC), summing to 58 s.", "Together these used 46 vCPU-minutes."]}}